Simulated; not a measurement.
{"formula": "TlS", "space_group": "I4/mcm", "property": "relaxed structure and ground state", "method": {"name": "HSEsol", "program": "dft", "in_general": "The crystal is relaxed with density functional theory in a plane-wave PAW code, using HSEsol, a hybrid of PBEsol with a quarter of exact exchange at short range, with spin. DFT starts from a learned potential's guess (PET-MAD or PET-OMat) where that lies near the starting structure, and from the starting structure too where the guess goes far. A few collinear magnetic orders are tried wherever a moment survives, and the relaxation keeps the starting symmetry unless such an order lowers it. All this is at 0 K, for perfectly ordered crystals, without zero-point energy, spin–orbit coupling, a Hubbard U or long-range dispersion forces. Here r²SCAN relaxes each crystal first and searches its magnetic orders. HSEsol then relaxes it again on a coarser k-mesh, and its energy is corrected to the usual mesh by the change that r²SCAN shows between the two. In HSE06, where we tested it, that leaves an error of about 2 meV per atom in an insulator, and up to 20 in a metal. Where both functionals give a crystal no moments and a gap of over 0.15 eV, and r²SCAN shows that the coarser mesh displaces its structure, that is corrected in the same way.", "caveats": ["Spin–orbit coupling, which is left out, may narrow this gap. In our tests on 202 insulators with thallium, pooled over methods from PBE and r²SCAN to hybrids and G₀W₀, it took 0.15 eV off the gap in the median, and up to 1.0.", "HSEsol keeps HSE06's screening length, which HSE06's authors chose partly by its agreement with 13 solids' measured band gaps, and this crystal may have been among them."]}, "structure": {"cell": {"a": 7.748, "c": 6.792}, "sites": [["Tl", "4a", 0, 0, 0.25], ["Tl", "4b", 0, 0.5, 0.25], ["S", "8h", 0.1719, 0.6719, 0]], "relaxed_in": "HSEsol", "starting_structure": "a measured one from the Crystallography Open Database", "before_relaxation": {"space_group": "I4/mcm", "cell": {"a": 7.786, "c": 6.8}, "sites": [["Tl", "4a", 0, 0, 0.25], ["Tl", "4b", 0, 0.5, 0.25], ["S", "8h", 0.179, 0.679, 0]]}}, "values": {"volume_Å3_per_atom": 25.48, "density_g_per_cm3": 7.7, "formation_energy_eV_per_atom": -0.259, "band_gap_eV": 1.16, "least_direct_gap_eV": 1.33, "magnetic_order": "none"}, "measured": ["Measured at an unlisted temperature: a = 7.786 Å and c = 6.800 Å (Hahn and Klingler, Zeitschrift für anorganische und allgemeine Chemie 260, 110, 1949; COD 1538054). The relaxed volume is 1.1% smaller. In the measured cell, the relaxed fractional coordinates put every atom within 0.08 Å of its measured place."], "notes_on_the_results": {"notes": ["Relaxed TlS: space group I4/mcm, 8 atoms in the primitive cell, 25.48 Å³ per atom, 7.70 g/cm³", "Neighbours: Tl1 has 8 S at 3.33 Å and 2 Tl at 3.40 Å [TlS₈ square antiprism]. Tl2 has 4 S at 2.54 Å [TlS₄ tetrahedron, angles 96 to 117°]. S has 6 Tl (2 at 2.54 and 4 at 3.33 Å, the nearest two 84° apart).", "Formation energy: −0.259 eV per atom, from hcp Tl (space group P6_3/mmc) and orthorhombic S₈ (space group Fddd).", "Magnetism: no moments.", "r²SCAN had relaxed the crystal to 26.75 Å³ per atom.", "Band gap (HSEsol): 1.16 eV, indirect, from the zone-boundary point k = (1, 0, 0) to a point near k = (0.5, 0.5, 0.26). The least direct gap is 1.33 eV, at the zone-boundary point k = (1, 0, 0). Spin–orbit coupling, which is left out, may narrow this gap. In our tests on 202 insulators with thallium, pooled over methods from PBE and r²SCAN to hybrids and G₀W₀, it took 0.15 eV off the gap in the median, and up to 1.0. On this structure r²SCAN's gap is 0.79 eV, and its least direct gap is 1.21 eV. Here k is in the reciprocal axes of the conventional cell."]}, "run_times": {"this_calculation": ["r²SCAN single point, 3 runs (8 atoms): from 2 s (45 k-points) to 24 s (45 k-points, spin-polarised) on 4 vCPUs, summing to 34 s.", "r²SCAN relaxation, 2 runs (8 atoms, 4 steps): 28 s (45 k-points) and 29 s (192 k-points) on 4 vCPUs (Intel Xeon).", "HSEsol relaxation (8 atoms, 45 k-points, 6 steps): 2.9 min on 16 vCPUs (AMD EPYC).", "r²SCAN single point with band energies, 2 runs (8 atoms, 5×5×5 k-mesh): 13 s (bands at 67 k-points) and 13 s (bands at 11 k-points) on 4 vCPUs (Intel Xeon).", "HSEsol single point with band energies (8 atoms, 5×5×5 k-mesh, bands at 3 k-points): 87 s on 16 vCPUs (Intel Xeon).", "Together these used 78 vCPU-minutes."]}}